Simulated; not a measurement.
{"title": "On InF₃(01-12), HI hands one I to one In atom, and leaves with one of the surface's halogen atoms", "sort": "barrier of a ligand exchange", "process": "A model of a step in thermal atomic layer etching. Materials and reagents are varied systematically, so this pair needn't be a known or workable etch.", "equation": "F* + HI → I* + HF", "notation": "A star marks what is bound to the surface. Each gas is the one written molecule, though some would condense or form dimers, as those of Al and Ga do strongly.", "surface": "InF₃(01-12). The reacting atom is one of the top In atoms, chosen for its low coordination. It starts with 6 F as neighbours, of which no F is terminal. Only paths that hand the ligand to that atom were searched.", "series": [{"series": "On fluorides and fluorinated surfaces, HI hands one I to a metal atom, and leaves with one of the surface's halogen atoms", "what_changes": "the surface", "here": "InF₃(01-12)"}, {"series": "On InF₃(01-12), a reagent hands one I to one In atom, and leaves with one of the surface's halogen atoms", "what_changes": "the reagent", "here": "HI"}, {"series": "On InF₃(01-12), HL hands one L to one In atom, and leaves with one of the surface's halogen atoms", "what_changes": "the ligand L", "here": "I"}], "method": {"slab": "The slab was cut from the crystal, at r²SCAN+rVV10's lattice, as a stoichiometric and nonpolar one whose ending the learned potential PET-MAD chose. Both its sides were relaxed in r²SCAN+rVV10 before its lowest atoms were held. As it relaxed, the face rebuilt itself, so that its top octahedra share edges in pairs, and none has a terminal F. For this record DFT relaxed all but the 24 held atoms of the slab's 96 (In₂₄F₇₂), in a periodic cell of 11.46 by 11.74 Å at 61° (1.17 nm²) that is 25 Å high.", "dft": "Plane-wave PAW DFT, with a cutoff of 570 eV (around which the plane waves fade out), the Γ point alone, Gaussian smearing of 0.02 eV and a dipole correction. Each gas is one molecule in a box, at the same cutoff. Structures were converged on r²SCAN+rVV10's own forces, to 0.03 eV/Å unless a doubt says otherwise, by our optimiser, in which a learned potential only chooses the next point. Each energy is then a single point with a search for lower electronic states, magnetic ones included. The values in HSE06-D3(BJ), rev-vdW-DF2, RPBE and ωB97M-V are such single points on r²SCAN+rVV10's structures, and not those methods' own minima or saddles. RPBE has no dispersion term, so can put a state that dispersion binds, as it does a large adsorbed molecule, far too high. The values on a finer k-mesh are single points on the same structures.", "search": "Paths were searched with the potential PET-MAD (PET-MAD-S 1.6, learned from r²SCAN without spin), with D3(BJ) added. From 16 choices of reacting atoms it relaxed 194 poses with the bonds half made, tried to climb from 20 of them to saddles, and drove the bonds from 20 other starts, and found 30 paths, repeats included. The choices were of these sorts: H goes to a bridging F of the same In atom; H goes to a bridging F that isn't bonded to that In atom. 3 of the lowest paths were then tried in DFT. The record gives one that runs downhill from the gas if there is one, and otherwise the lowest, preferring those without side reactions. Each saddle has a negative curvature in DFT, and was followed down on both sides. A lower path, or another reaction altogether, may exist. Any barrier between the gas and the path's start wasn't searched for in DFT. Where a path's products lie above its saddle, it was ranked mostly by their energy in the potential. The potential also searched for deeper bound states, from about 30 starts in which the ligand had already passed.", "zero_point_terms": "They are harmonic, from the vibrations of 10 atoms at and around the reacting bonds, with all the others held.", "warnings": "The optimiser's points go through the program's interface for dynamics, which can warn of a trajectory's energy whenever the search jumps to an unrelated structure. A real change of electronic state at a given structure shows against its single point, and is then listed as a doubt."}, "known_errors": ["This sort missed our check against the temperatures at which chlorosilanes begin to exchange Cl for F on fluoride powders, which tests only an order. Over 14 cases, the path's highest point over the free reagent in r²SCAN+rVV10 put 16 of 22 like pairs (73%) in the measured order, where the mark was 75% and chance gives 50%. No other reagent or sort of surface was tested. Si(CH₃)₄, which doesn't react, lay above SiCl₄ on 5 of the 5 fluorides that have both values, where the mark was 5 of 6. No single step's measured barrier was found.", "A search with twice the effort and another seed led DFT to a highest saddle or a product over 0.1 eV lower in 8 of 28 repeated cases (by up to 1.19 eV), and to another sort of outcome in 3. On bare oxides alone, it found a lower one in 4 of 7. A finer k-mesh changed 14 cases' energies by 0.003 eV on average (0.4% of their mean size), and by at most 0.01.", "Molecules and crystals passed our check of the changes between like cases, against measured or tabulated enthalpies, which include the vibrations that these energies lack. r²SCAN+rVV10's mean errors, with their shares of the enthalpies' mean size, were 0.17 eV (5%) for 19 sublimations of halides, 0.10 eV (9%) for 13 gaseous dimers and adducts, 0.31 eV (33%) for 9 gas reactions that each exchange two to four F for Cl (half of it from InF₃ alone) and 0.33 eV (35%) for 4 reactions that form gaseous acetylacetonates. In the first two groups its values mostly lie above the enthalpies. On r²SCAN+rVV10's structures the four shares were 4, 8, 50 and 52% in HSE06-D3(BJ); 11, 10, 39 and 46% in rev-vdW-DF2; 43, 42, 41 and 53% in RPBE; 4, 5, 35 and 24% in ωB97M-V.", "Energies are electronic ones, extrapolated to no smearing, with no zero-point, thermal or entropy terms and no spin–orbit coupling. They hold for this slab and coverage, and the slab's size wasn't varied for this case."], "reacting_bonds": {"site_and_mechanism": "H goes to a bridging F of the same In atom", "bonds_to_form": ["I98–In22", "H97–F91"], "bonds_to_break": ["H97–I98"], "bonds_free_to_break_or_stay": ["F91–In22"]}, "outcome": "One saddle was found on the path. This path's largest rise is from the path's end to the products apart. Off this path, a larger rise is the leaving molecule's desorption (with any later settling of the surface), after the exchange, from the most strongly bound state that a separate search found.", "values": [{"quantity": "barrier", "definition": "The energy of the saddle less that of the path's start.", "eV": {"r²SCAN+rVV10": 0.21, "HSE06-D3(BJ)": 0.2, "rev-vdW-DF2": 0.16, "RPBE": 0.14, "ωB97M-V": 0.27, "r²SCAN+rVV10 on a finer k-mesh": 0.21}, "agreement": "The slab's 4 methods with dispersion span 0.11 eV, or 52% of r²SCAN+rVV10's value.", "zero_point_term_to_add_eV": {"r²SCAN+rVV10": -0.03}}, {"quantity": "saddle's energy from the gas", "definition": "The energy of the saddle less that of the reactants apart. It's negative where the saddle lies below the gas's level.", "eV": {"r²SCAN+rVV10": -0.24, "HSE06-D3(BJ)": -0.2, "rev-vdW-DF2": -0.2, "RPBE": 0.28, "ωB97M-V": -0.11, "r²SCAN+rVV10 on a finer k-mesh": -0.23}, "agreement": "The slab's 4 methods with dispersion agree on the sign, and span 0.13 eV, or 54% of r²SCAN+rVV10's value. RPBE, without dispersion, has the opposite sign to r²SCAN+rVV10.", "zero_point_term_to_add_eV": {"r²SCAN+rVV10": 0.01}}, {"quantity": "reverse barrier", "definition": "The energy of the saddle less that of the path's end.", "eV": {"r²SCAN+rVV10": 0.91, "HSE06-D3(BJ)": 1.03, "rev-vdW-DF2": 0.87, "RPBE": 0.92, "ωB97M-V": 0.93, "r²SCAN+rVV10 on a finer k-mesh": 0.91}, "agreement": "The slab's 4 methods with dispersion span 0.16 eV, or 18% of r²SCAN+rVV10's value.", "zero_point_term_to_add_eV": {"r²SCAN+rVV10": -0.1}}, {"quantity": "largest rise", "definition": "Each method's own largest rise from one state to a later one, between the reactants and the products, among the path's states that it calculated. In r²SCAN+rVV10 it's from the path's end to the products apart.", "eV": {"r²SCAN+rVV10": 0.55, "HSE06-D3(BJ)": 0.41, "rev-vdW-DF2": 0.41, "RPBE": 0.28, "ωB97M-V": 0.44, "r²SCAN+rVV10 on a finer k-mesh": 0.55}, "agreement": "The slab's 4 methods with dispersion span 0.14 eV, or 25% of r²SCAN+rVV10's value.", "zero_point_term_to_add_eV": {"r²SCAN+rVV10": -0.04}}, {"quantity": "adsorption energy", "definition": "The energy of the path's start less that of the reactants apart. It's negative where the gas binds, before it reacts. Only places near the reacting sites were searched.", "eV": {"r²SCAN+rVV10": -0.44, "HSE06-D3(BJ)": -0.4, "rev-vdW-DF2": -0.37, "RPBE": 0.13, "ωB97M-V": -0.38, "r²SCAN+rVV10 on a finer k-mesh": -0.44}, "agreement": "The slab's 4 methods with dispersion agree on the sign, and span 0.07 eV, or 16% of r²SCAN+rVV10's value. RPBE, without dispersion, has the opposite sign to r²SCAN+rVV10.", "zero_point_term_to_add_eV": {"r²SCAN+rVV10": 0.04}}, {"quantity": "reaction energy", "definition": "The energy of the products apart less that of the reactants apart. It's negative where the step releases energy. The surface after was relaxed from this path's end, and may not be in its lowest form.", "eV": {"r²SCAN+rVV10": -0.6, "HSE06-D3(BJ)": -0.82, "rev-vdW-DF2": -0.66, "RPBE": -0.44, "ωB97M-V": -0.6, "r²SCAN+rVV10 on a finer k-mesh": -0.59}, "agreement": "The slab's 4 methods with dispersion agree on the sign, and span 0.22 eV, or 37% of r²SCAN+rVV10's value. RPBE, without dispersion, has the same sign as r²SCAN+rVV10.", "zero_point_term_to_add_eV": {"r²SCAN+rVV10": 0.06}}, {"quantity": "reaction energy before anything leaves", "definition": "The energy of the path's end less that of the reactants apart.", "eV": {"r²SCAN+rVV10": -1.14, "HSE06-D3(BJ)": -1.23, "rev-vdW-DF2": -1.07, "RPBE": -0.65, "ωB97M-V": -1.04, "r²SCAN+rVV10 on a finer k-mesh": -1.14}, "agreement": "The slab's 4 methods with dispersion agree on the sign, and span 0.19 eV, or 17% of r²SCAN+rVV10's value. RPBE, without dispersion, has the same sign as r²SCAN+rVV10.", "zero_point_term_to_add_eV": {"r²SCAN+rVV10": 0.11}}, {"quantity": "desorption energy of what leaves", "definition": "The energy of the products apart less that of the path's end. It includes the surface's relaxation afterwards, and no barrier to it was searched for.", "eV": {"r²SCAN+rVV10": 0.55, "HSE06-D3(BJ)": 0.41, "rev-vdW-DF2": 0.41, "RPBE": 0.2, "ωB97M-V": 0.44, "r²SCAN+rVV10 on a finer k-mesh": 0.55}, "agreement": "The slab's 4 methods with dispersion agree on the sign, and span 0.14 eV, or 25% of r²SCAN+rVV10's value. RPBE, without dispersion, has the same sign as r²SCAN+rVV10.", "zero_point_term_to_add_eV": {"r²SCAN+rVV10": -0.04}}, {"quantity": "energy of the deepest bound state that a separate search found", "definition": "From the reactants apart. The potential proposed it, and DFT relaxed it. The way into it wasn't calculated. In it the exchange is done, and the molecule that is to leave is still adsorbed. It has the bonds In21–F91 2.10, In22–I98 2.89, In24–I98 2.87, F89–H97 1.14 and F91–H97 1.14 Å.", "eV": {"r²SCAN+rVV10": -1.79, "HSE06-D3(BJ)": -1.9, "rev-vdW-DF2": -1.72, "RPBE": -1.17, "ωB97M-V": -1.65, "r²SCAN+rVV10 on a finer k-mesh": -1.79}, "agreement": "The slab's 4 methods with dispersion agree on the sign, and span 0.25 eV, or 14% of r²SCAN+rVV10's value. RPBE, without dispersion, has the same sign as r²SCAN+rVV10."}, {"quantity": "rise from that state", "definition": "The energy of the leaving gas and the surface after the step, less that state's. It is the leaving molecule's desorption (with any later settling of the surface), after the exchange, from the most strongly bound state that a separate search found. It matters only if the molecule reaches that state. The other values count from the path's own states.", "eV": {"r²SCAN+rVV10": 1.2, "HSE06-D3(BJ)": 1.08, "rev-vdW-DF2": 1.06, "RPBE": 0.72, "ωB97M-V": 1.05, "r²SCAN+rVV10 on a finer k-mesh": 1.19}, "agreement": "The slab's 4 methods with dispersion span 0.15 eV, or 12% of r²SCAN+rVV10's value."}], "rate_constants": {"about": "log₁₀ of rates in s⁻¹ over one saddle at one site, by harmonic transition-state theory. Each takes its method's energies, and r²SCAN+rVV10's quantum vibrations of the atoms that the zero-point terms cover, with those under 50 cm⁻¹ raised to that. The spread is that of the methods with dispersion. It isn't the whole error, since tunnelling, other paths, anharmonic motion and the other atoms' entropy are left out. None is given where a barrier is too low for the theory, or from a molecule that the method binds by under 3kT. They haven't been checked against measurements, and aren't rates of growth or etching.", "tables": [{"of": "From the gas over the saddle. It's for a free site and an ideal gas at 1 Torr, and holds while adsorbed molecules mostly desorb again. None is given where they would mostly fill the site.", "rates": [{"celsius": 150, "log10_per_second": {"r²SCAN+rVV10": null, "HSE06-D3(BJ)": null, "rev-vdW-DF2": null, "RPBE": -0.7, "ωB97M-V": 3.9}}, {"celsius": 250, "log10_per_second": {"r²SCAN+rVV10": null, "HSE06-D3(BJ)": null, "rev-vdW-DF2": null, "RPBE": 0.1, "ωB97M-V": 3.8}}, {"celsius": 350, "log10_per_second": {"r²SCAN+rVV10": null, "HSE06-D3(BJ)": 4.4, "rev-vdW-DF2": 4.4, "RPBE": 0.6, "ωB97M-V": 3.7}}]}, {"of": "From the path's start over the saddle. The molecule can desorb instead, so this doesn't rank gases by how readily they react. Another stretch of the step rises by more than this barrier, so the whole step can be slower.", "rates": [{"celsius": 150, "log10_per_second": {"r²SCAN+rVV10": 10.6, "HSE06-D3(BJ)": 10.7, "rev-vdW-DF2": 11.2, "RPBE": null, "ωB97M-V": 9.9}, "spread_in_decades": 1.3}, {"celsius": 250, "log10_per_second": {"r²SCAN+rVV10": 11.1, "HSE06-D3(BJ)": 11.1, "rev-vdW-DF2": 11.5, "RPBE": null, "ωB97M-V": 10.5}, "spread_in_decades": 1.0}, {"celsius": 350, "log10_per_second": {"r²SCAN+rVV10": 11.4, "HSE06-D3(BJ)": 11.4, "rev-vdW-DF2": 11.7, "RPBE": null, "ωB97M-V": 10.8}, "spread_in_decades": 0.9}]}, {"of": "Backwards from the path's end over the saddle. The molecule can desorb instead, so this doesn't rank gases by how readily they react.", "rates": [{"celsius": 150, "log10_per_second": {"r²SCAN+rVV10": 3.1, "HSE06-D3(BJ)": 1.7, "rev-vdW-DF2": 3.6, "RPBE": 2.9, "ωB97M-V": 2.9}, "spread_in_decades": 1.9}, {"celsius": 250, "log10_per_second": {"r²SCAN+rVV10": 5.0, "HSE06-D3(BJ)": 3.9, "rev-vdW-DF2": 5.4, "RPBE": 4.9, "ωB97M-V": 4.9}, "spread_in_decades": 1.5}, {"celsius": 350, "log10_per_second": {"r²SCAN+rVV10": 6.3, "HSE06-D3(BJ)": 5.4, "rev-vdW-DF2": 6.7, "RPBE": null, "ωB97M-V": 6.2}, "spread_in_decades": 1.3}]}]}, "states": {"about": "All of these are r²SCAN+rVV10's, unless a key names another method. An atom's number is its place in the cell, and a bonded neighbour is any atom within about 1.3 times the sum of the covalent radii, which at a saddle can be a mere contact. Energies count from the surface before the step, with any arriving gas far away. An imaginary wavenumber is from DFT's curvature along a direction that the optimiser's model gave, so its size is a lower limit. Stiff vibrations are the harmonic ones above 1300 cm⁻¹, of the atoms around the reacting bonds alone. A slab's gap and edges are those of the whole thin slab at its k-points, surface states and underside included, so they aren't the material's own. Where a molecule has no bound empty level, its LUMO is a state of its box. The dipole is the whole cell's, and is positive where its positive end is on top.", "in_order": [{"state": "the surface before the step", "is": "a minimum", "lengths_Å": {"F91–In22": 2.13}, "bonded_neighbours_Å": {"In22": "F41 2.08, F42 2.08, F74 2.09, F86 2.09, F88 2.10, F91 2.13", "F91": "In24 2.12, In22 2.13"}, "bader_charges_e": {"In22": 2.23, "F91": -0.73}, "gap_eV": {"r²SCAN+rVV10": 4.74, "HSE06-D3(BJ)": 6.19}, "band_edges_from_the_vacuum_eV": {"r²SCAN+rVV10": {"highest_filled": -9.61, "lowest_empty": -4.86}, "HSE06-D3(BJ)": {"highest_filled": -10.72, "lowest_empty": -4.54}}, "dipole_e_Å": -0.01}, {"state": "the arriving gas", "is": "a molecule of HI", "lengths_Å": {"H97–I98": 1.61}, "stiff_vibrations_per_cm": [2320], "bonded_neighbours_Å": {"H97": "I98 1.61", "I98": "H97 1.61"}, "bader_charges_e": {"H97": -0.06, "I98": 0.06}, "homo_lumo_gap_eV": {"r²SCAN+rVV10": 5.61, "HSE06-D3(BJ)": 6.19}}, {"state": "the path's start", "is": "a minimum", "energy_eV": -0.44, "lengths_Å": {"I98–In22": 4.14, "H97–F91": 2.48, "H97–I98": 1.62, "F91–In22": 2.14}, "stiff_vibrations_per_cm": [2256], "bonded_neighbours_Å": {"In22": "F42 2.07, F41 2.08, F86 2.08, F74 2.08, F88 2.09, F91 2.14", "F91": "In24 2.14, In22 2.14", "H97": "I98 1.62", "I98": "H97 1.62, In23 3.18"}, "bader_charges_e": {"In22": 2.23, "F91": -0.75, "H97": 0.0, "I98": 0.14, "sum over the atoms from the gas": 0.14}, "gap_eV": {"r²SCAN+rVV10": 3.16, "HSE06-D3(BJ)": 3.95}, "dipole_e_Å": 0.24, "other_bonds_since_the_reactants": "In23–I98 formed"}, {"state": "the saddle", "is": "a saddle", "energy_eV": -0.24, "lengths_Å": {"I98–In22": 3.12, "H97–F91": 1.68, "H97–I98": 1.65, "F91–In22": 2.52}, "angles_deg": {"H97–I98–In22": 70, "F91–In22–I98": 65, "I98–H97–F91": 135, "In22–F91–H97": 89}, "imaginary_wavenumber_per_cm": 183, "stiff_vibrations_per_cm": [1972], "bonded_neighbours_Å": {"In22": "F86 2.07, F74 2.08, F41 2.09, F88 2.10, F42 2.11, F91 2.52, I98 3.12", "F91": "In24 2.06, In22 2.52", "H97": "I98 1.65", "I98": "H97 1.65, In22 3.12"}, "bader_charges_e": {"In22": 2.16, "F91": -0.75, "H97": 0.13, "I98": 0.01}, "gap_eV": {"r²SCAN+rVV10": 3.07, "HSE06-D3(BJ)": 3.86}, "dipole_e_Å": 0.23}, {"state": "the path's end", "is": "a minimum", "energy_eV": -1.14, "lengths_Å": {"I98–In22": 2.76, "H97–F91": 1.0, "H97–I98": 2.15, "F91–In22": 3.95}, "stiff_vibrations_per_cm": [2640], "bonded_neighbours_Å": {"In22": "F41 2.08, F42 2.09, F86 2.09, F88 2.13, F74 2.14, I98 2.76", "F91": "H97 1.00, In24 2.19", "H97": "F91 1.00", "I98": "In22 2.76"}, "bader_charges_e": {"In22": 2.04, "F91": -0.73, "H97": 0.65, "I98": -0.41}, "gap_eV": {"r²SCAN+rVV10": 2.38, "HSE06-D3(BJ)": 3.15}, "dipole_e_Å": -0.02}, {"state": "the surface after the step", "is": "a minimum", "lengths_Å": {"I98–In22": 2.89}, "bonded_neighbours_Å": {"In22": "F41 2.07, F42 2.08, F86 2.08, F88 2.10, F74 2.11, I98 2.89", "I98": "In24 2.86, In22 2.89"}, "bader_charges_e": {"In22": 2.08, "I98": -0.37}, "gap_eV": {"r²SCAN+rVV10": 2.72, "HSE06-D3(BJ)": 3.53}, "band_edges_from_the_vacuum_eV": {"r²SCAN+rVV10": {"highest_filled": -7.38, "lowest_empty": -4.66}, "HSE06-D3(BJ)": {"highest_filled": -7.86, "lowest_empty": -4.33}}, "dipole_e_Å": 0.1, "other_bonds_since_the_reactants": "In24–I98 formed"}, {"state": "the leaving gas", "is": "a molecule of HF", "lengths_Å": {"H97–F91": 0.92}, "stiff_vibrations_per_cm": [4093], "bonded_neighbours_Å": {"F91": "H97 0.92", "H97": "F91 0.92"}, "bader_charges_e": {"F91": -0.72, "H97": 0.72}, "homo_lumo_gap_eV": {"r²SCAN+rVV10": 9.74, "HSE06-D3(BJ)": 10.74}}]}, "structures": {"about": "Positions in Å of the reacting groups and the atoms that hold them, with the vacuum along +z. The minima and saddles are r²SCAN+rVV10's. The slab is periodic in its plane, so two bonded atoms may be printed a cell apart.", "the path's start": "In22 2.02 -0.09 14.87; In23 -1.35 -2.48 14.99; In24 4.34 -2.54 14.88; F41 0.43 1.03 15.62; F42 1.42 0.69 13.04; F74 3.32 1.35 15.63; F86 3.46 -1.03 13.72; F88 0.53 -1.54 14.65; F91 3.17 -1.33 16.19; H97 1.37 -2.54 17.40; I98 -0.09 -2.01 17.88", "the saddle": "In22 1.95 -0.13 15.03; In23 -1.39 -2.53 14.86; In24 4.45 -2.58 14.85; F41 0.31 1.07 15.52; F42 1.46 0.61 13.11; F74 3.30 1.33 15.63; F86 3.32 -1.14 13.84; F88 0.46 -1.56 14.66; F91 3.74 -1.33 16.33; H97 2.65 -1.49 17.60; I98 1.16 -0.88 17.95", "the path's end": "In22 1.79 -0.07 15.11; In23 -1.42 -2.54 14.85; In24 4.55 -2.72 14.88; F41 0.04 0.97 15.51; F42 1.53 0.58 13.15; F74 3.22 1.45 15.56; F86 3.49 -1.06 14.38; F88 0.39 -1.57 14.54; F91 4.65 -2.06 16.97; H97 3.78 -1.72 17.32; I98 1.81 -0.96 17.73", "the deeper bound state": "In21 -1.07 2.56 14.97; In22 1.97 0.05 14.98; In24 4.43 -2.61 14.97; F41 0.27 1.08 15.61; F42 1.46 0.67 13.07; F74 3.14 1.71 15.52; F86 3.46 -1.02 13.98; F88 0.53 -1.46 14.75; F89 1.53 4.20 16.77; F91 -0.61 3.42 16.82; H97 0.46 3.81 16.86; I98 3.36 -1.17 17.21"}, "run_times": ["search for a molecule's low forms with the learned potential OrbMol-v2, 2 runs (2 atoms): 9 to 16 s each on 8 vCPUs (AMD EPYC).", "search for the step's paths with the learned potential PET-MAD and D3(BJ) (98 atoms): 1,971 s on 16 vCPUs (AMD EPYC).", "r²SCAN+rVV10 relaxation, with the learned potential PET-MAD choosing the steps, 11 runs (96 to 98 atoms): 27 to 175 s each on 16 vCPUs (AMD EPYC, Intel Xeon).", "r²SCAN+rVV10 single point, with a search for lower electronic states, 18 runs (96 to 98 atoms): 41 to 220 s each on 16 vCPUs (AMD EPYC, Intel Xeon).", "r²SCAN+rVV10 relaxation of a molecule in the DFT code, with the learned potential PET-MAD choosing the steps, 3 runs (2 atoms): 15 to 27 s each on 8 vCPUs (AMD EPYC, Intel Xeon).", "r²SCAN+rVV10 single point of a molecule in the DFT code, with a search for lower electronic states, 9 runs (2 atoms): 14 to 70 s each on 8 vCPUs (AMD EPYC, AMD EPYC 9755, Intel Xeon).", "r²SCAN+rVV10 search for saddles and their ends in the DFT code, with the learned potential PET-MAD choosing the steps (98 atoms): 784 s on 16 vCPUs (Intel Xeon).", "rev-vdW-DF2 single point of a molecule in the DFT code, with a search for lower electronic states, 4 runs (2 atoms): 14 to 21 s each on 8 vCPUs (AMD EPYC).", "RPBE single point of a molecule in the DFT code, with a search for lower electronic states, 4 runs (2 atoms): 8 to 11 s each on 8 vCPUs (AMD EPYC).", "HSE06-D3(BJ) single point of a molecule in the DFT code, with a search for lower electronic states, 4 runs (2 atoms): 13 to 23 s each on 8 vCPUs (AMD EPYC, Intel Xeon).", "ωB97M-V single point of a molecule in the DFT code, with a search for lower electronic states, 4 runs (2 atoms): 36 to 90 s each on 8 vCPUs (AMD EPYC).", "rev-vdW-DF2 single point, with a search for lower electronic states, 4 runs (96 to 98 atoms): 27 to 72 s each on 16 vCPUs (AMD EPYC, Intel Xeon).", "RPBE single point, with a search for lower electronic states, 4 runs (96 to 98 atoms): 19 to 68 s each on 16 vCPUs (AMD EPYC, Intel Xeon).", "HSE06-D3(BJ) single point, with a search for lower electronic states, 2 runs (96 atoms): 10 to 15 s each on one H200.", "ωB97M-V single point, with a search for lower electronic states, 2 runs (96 atoms): 17 to 20 s each on one H200.", "rev-vdW-DF2 single points on 4 structures in the DFT code, with a search for lower electronic states (98 atoms): 160 s on 16 vCPUs (AMD EPYC).", "RPBE single points on 4 structures in the DFT code, with a search for lower electronic states (98 atoms): 96 s on 16 vCPUs (AMD EPYC).", "HSE06-D3(BJ) single points on 4 structures in the DFT code, with a search for lower electronic states (98 atoms): 1,407 s on 16 vCPUs (Intel Xeon).", "ωB97M-V single points on 4 structures in the DFT code, with a search for lower electronic states (98 atoms): 2,455 s on 16 vCPUs (AMD EPYC).", "r²SCAN+rVV10 single points on 4 structures in the DFT code, with a search for lower electronic states (98 atoms): 383 s on 16 vCPUs (AMD EPYC).", "r²SCAN+rVV10 force constants by finite differences in the DFT code, 5 runs (96 to 98 atoms): 424 to 1,158 s each on 16 vCPUs (Intel Xeon).", "r²SCAN+rVV10 force constants by finite differences in the DFT code, 2 runs (2 atoms): 35 to 41 s each on 8 vCPUs (AMD EPYC).", "search for bound states with the learned potential PET-MAD and D3(BJ) (98 atoms): 142 s on 16 vCPUs (Intel Xeon).", "HSE06-D3(BJ) single point, with a search for lower electronic states (98 atoms): 19 s on one H100.", "ωB97M-V single point, with a search for lower electronic states (98 atoms): 37 s on one H100.", "search for low forms with the learned potential PET-MAD and D3(BJ) (96 atoms): 599 s on 16 vCPUs (Intel Xeon).", "HSE06-D3(BJ) single point, with a search for lower electronic states (96 atoms): 340 s on 16 vCPUs (Intel Xeon).", "ωB97M-V single point, with a search for lower electronic states (96 atoms): 1,958 s on 16 vCPUs (Intel Xeon).", "r²SCAN+rVV10 relaxation of a molecule in the DFT code, with the learned potential OrbMol-v2 choosing the steps, 2 runs (2 atoms): 12 s each on 16 vCPUs (AMD EPYC)."]}